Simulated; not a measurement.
{"formula": "TaN", "space_group": "Fm-3m", "property": "dilute substitutional solute", "of": {"solute": "O", "on_the_site_of": "N"}, "method": {"name": "r²SCAN supercell, relaxed in a fixed cell and corrected for its strain", "program": "dft", "known_error": "In pure non-magnetic metals, plain r²SCAN missed 22 measured heats of solution by 0.13 eV on average and up to 0.5, 32 changes of volume by 0.6 Å³ and up to 3.8, with transition metals' the worst, and 18 bindings with a vacancy by 0.07 eV and up to 0.2, and all three heats at saturation were 0.3 to 0.7 eV too high; no compound was checked."}, "notes": ["One atom of O took the place of one of N in a supercell of 54 atoms that repeats every 9.3 Å, and the atoms were relaxed in the fixed cell.", "No site between the atoms was calculated. Each relaxation kept its starting symmetry, so a lower form with less would have been missed. Zero-point motion and the entropy of vibrations are left out.", "The values leave out spin–orbit coupling."], "structure": {"cell": {"a": 4.396}, "sites": [["Ta", "4a", 0, 0, 0], ["N", "4b", 0.5, 0.5, 0.5]], "relaxed_in": "r²SCAN", "starting_structure": "a calculated one from the Materials Project"}, "values": {"replaces": "N", "heat_of_solution_from_its_element_eV": -3.41, "chemical_potential_of_the_replaced_atom_for_that_heat_from_its_element_eV": -1.9, "heat_of_solution_at_saturation_eV": 0.68, "change_of_volume_Å3_per_solute_atom": 3.6, "strongest_binding_with_a_neighbouring_vacancy_that_is_not_rare_at_that_chemical_potential_eV": null}, "ground_state": {"method": "r²SCAN", "program": "dft", "energy_above_hull_meV_per_atom": 397, "magnetic_order": "none"}, "notes_on_the_results": {"notes": ["With a vacancy of N at 3.11 Å, a check fails. The crystal itself has a lower form, into which the defect lets it relax. With the atom put back, the supercell of 54 atoms relaxes to 45 meV per atom under the crystal, or 2.43 eV in all. There Ta has moved furthest, by 0.28 Å, and to within 0.1 Å the space group is Imm2. The electrons or holes that it frees crowd the bands of so small a supercell, which can make its energy far too high. So any figure below for the binding energy is only as calculated, and doesn't count as a value.", "Its heat of solution on N is −3.41 eV, counted from O₂ molecules, so dissolving it gives off heat. That is for the growth of the host that favours the solute most, with a chemical potential, counted from the element at 0 K, of −1.90 eV for N, in equilibrium with solid Ta₂N from the Materials Project. At saturation the heat on N is 0.68 eV, with chemical potentials, counted from the elements at 0 K, of −4.08 eV for O and −1.90 eV for N, in equilibrium with solid Ta₂N from the Materials Project and solid Ta₂O₅ (structure by analogy). That heat depends on how stable solid Ta₂O₅ really is, for which only a predicted structure was used. The higher that is, the less dissolves there. The other elements' sites weren't calculated, and may be cheaper. The host lies 289 meV per atom above its competing phases, which set the chemical potentials. Its own atoms' are on average that much higher, and one element's may be several times that, which would shift the heats.", "Relaxing moves the nearest atoms: 6 Ta by 0.24 Å outwards on average. By the cell's stress and the host's bulk modulus, each atom of O would swell the crystal by 3.6 Å³, or 34% of a mean atom's volume. For the fixed cell's strain, 0.02 eV has been taken off its energy there. No moment was put on the solute.", "Its binding energy with a vacancy of N at 3.11 Å is −1.44 eV, so they repel. There the O, which is on N, moves 0.08 Å away from the empty site. With other neighbours it is −1.07 eV for Ta at 2.20 Å. Each is counted from the solute and the vacancy in cells of their own, with every cell corrected for its strain. A lone vacancy takes −2.79 eV on N and −2.47 eV on Ta, in the growth for which the heat of solution is given. A kind that takes over 0.3 eV more than the cheapest is rare, and its binding doesn't count.", "With a vacancy of Ta at 2.20 Å, a check fails. The crystal itself has a lower form, into which the defect lets it relax. With the atom put back, the supercell of 54 atoms relaxes to 41 meV per atom under the crystal, or 2.20 eV in all. There N has moved furthest, by 0.30 Å, and to within 0.1 Å the space group is I4mm. The electrons or holes that it frees crowd the bands of so small a supercell, which can make its energy far too high. That bears on no value, but does on any figure above for that site or pair.", "The remaining notes are on the crystal's structure and ground state.", "The crystal lies 397 meV per atom above another structure of this formula, a measured one (COD 2106407) in space group P-62m."]}, "run_times": {"this_property": ["Choice of a supercell: 3 s on 16 vCPUs (Intel Xeon).", "r²SCAN single point, 6 runs: from 3 s (2 atoms, 21×21×21 k-mesh) to 47 s (54 atoms, 7×7×7 k-mesh) on 4 vCPUs, summing to 2.3 min.", "r²SCAN single point (54 atoms, 7×7×7 k-mesh): 3 s on one H100 GPU.", "r²SCAN single point, 10 runs: from 12 s (53 atoms, 3×3×3 k-mesh, spin-polarised) to 2.3 min (53 atoms, 7×7×7 k-mesh) on 16 vCPUs (AMD EPYC), summing to 10 min.", "r²SCAN relaxation in a fixed cell, 2 runs (54 atoms, 3×3×3 k-mesh): 28 s (8 steps) and 39 s (10 steps) on 4 vCPUs (Intel Xeon 6975P-C).", "r²SCAN relaxation in a fixed cell, 8 runs (3×3×3 k-mesh): from 11 s (54 atoms, 5 steps) to 52 s (54 atoms, 11 steps) on 16 vCPUs, summing to 3.9 min.", "Together these used 4.0 vCPU-hours and 3 s of an H100.", "Its runs, timed or not, include those on the perfect crystal, but not any shared ones behind its elements' energies and its competing phases."]}}